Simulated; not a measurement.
{"material": "amorphous B₁O₀.₃₃N₀.₇₈ on GaN", "family": "amorphous insulators on GaN and silicon carbide", "design": {"channel": "GaN", "host": "B", "guest": null, "share": 0.1, "nitrogen": 0.7}, "what": "band alignment of amorphous B₁O₀.₃₃N₀.₇₈ on GaN(0001)", "method": "The line-up is the mean of 10 stacks in r²SCAN, and the insulator's edges are the median of 6 vibrating cells in dielectric-dependent PBE0. All were quenched with the learned potential PET-MAD. The channel's edges are HSE06's, with spin–orbit coupling. The code is our DFT code, but for the channel's lattice and spin–orbit shift and the permittivity, which are VASP's. The interfaces are abrupt, with no interlayer. A stack has a gap if r²SCAN gives it over 0.3 eV at its one k-point. The others are averaged in, and the barriers are unsound if they are the majority. The optical permittivity is from r²SCAN in VASP.", "check_against_measurements": {"summary": "Barriers for holes were compared with 18 photoemission values from three groups, mostly of simple oxides on GaN. A change of insulator within one group's values was 0.63 eV off, against 1.03 eV for predicting no change, but among the metal oxides alone it was hardly better than predicting no change. Barriers for electrons failed the same check (1.6 eV off, no better than no change), and oxynitrides, the interface's own dipole and the other properties are unchecked.", "properties": {"barrier for holes": {"bar": "missed, with an error in a change of 0.63 eV, where 0.5 was allowed and predicting no change gives 1.03", "least_change_taken_as_resolved": "0.65 eV"}}, "failed": {"barrier for electrons": "an error in a change of 1.63 eV, against a bar of 0.50 and 1.60 for predicting no change"}}, "known_limit": "Against 12 measured cases on GaN and SiC, ten of this method's conduction edges were within about 0.8 eV, as often high as low. MgO's was about 3 eV too low, and that of an oxide of Al and Ti 1.5 eV too high. So a change in the barrier for electrons between insulators was no better than predicting none.", "caveats": ["By our own rule, a cell is partly crystallised if its cations' strongest Bragg peak is over half a perfect crystal's. Glassy ones have 0.15 to 0.4 of it, and some lie between.", "The hybrid's gaps of these glasses can miss those of real films by about 2 eV either way. Silica's is 9.9 eV against a measured 8.9 (Afanas'ev and Stesmans, 2000), and MgO's barriers on GaN are 2.3 eV for holes and 0.1 for electrons, against a measured 1.2 and 2.8 (Supardan and colleagues, 2019)."], "percent_of_stacks_with_a_gap": 10.0, "channel_gap_ev": 3.154, "values": {"electron_barrier_ev": null, "hole_barrier_ev": null, "insulator_gap_ev": 6.172, "density_g_cm3": 1.763, "optical_permittivity": 2.884}, "standard_errors_of_sampling": {"electron_barrier_ev": 0.219, "hole_barrier_ev": 0.201, "insulator_gap_ev": 0.302, "density_g_cm3": 0.041, "optical_permittivity": 0.051}, "partly_crystallised_but_counted_with_the_rest": {"stacks": "0 of 10", "cells_of_the_glass": "0 of 6"}, "definitions": "The barrier for holes is the channel's valence edge less the insulator's, and that for electrons is the insulator's conduction edge less the channel's. By our own rule, the glass's valence edge passes over one filled level for every 20 anions, which in oxides usually puts it 0.2 to 0.7 eV under the highest, and with nitrogen can put it further. Its conduction edge passes over up to as many empty levels that are spread over fewer than ten atoms.", "notes_on_the_results": {"why_null": "Most of this design's stacks have no gap, so charge can cross their interfaces and pin the line-up. The mean barriers are left null, as are those of each stack with no gap."}, "run_times": ["r²SCAN and HSE06 on the channel's crystal in our DFT code (4 atoms): 11 s on 16 vCPUs (Intel Xeon).", "melt, quench and vibrations of the glass with PET-MAD, 6 runs (150 atoms): 3,141 to 7,347 s each on 4 vCPUs (AMD EPYC).", "r²SCAN relaxation of the glass in our DFT code, 6 runs (150 atoms): 185 to 853 s each on 16 vCPUs (AMD EPYC, Intel Xeon).", "levels of the glass in our DFT code, once with HSE06 and twice with dielectric-dependent PBE0, 6 runs (150 atoms): 237 to 1,122 s each on 16 vCPUs (AMD EPYC, Intel Xeon).", "melt and quench of the insulator on the channel with PET-MAD, 10 runs (333 atoms): 747 to 1,973 s each on 16 vCPUs (AMD EPYC, Intel Xeon).", "r²SCAN relaxation of the stack in our DFT code, 10 runs (423 atoms): 616 to 1,355 s each on 16 vCPUs (Intel Xeon)."]}